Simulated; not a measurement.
{"formula": "RbEr2Cu3S5", "space_group": "Cmcm", "property": "Bader charges", "method": {"name": "r²SCAN, with Bader's analysis of the density", "program": "our DFT code", "known_error": "In our tests on ten compounds of lanthanides with 4f in the core, our DFT code's charge on the lanthanide was 0.03 to 0.08 e higher than VASP's, and no other element's differed by more."}, "notes": ["Sites are numbered by element in the order of the structure's list, and are given only where an element's atoms differ by 0.05 e or more.", "A Bader charge is not an oxidation state: in a salt it's usually smaller, and in an alloy it also counts how the atoms share the space.", "Our own script averages the atoms' charges, and gives any maximum of the density on a bond between two like atoms of a non-metal or metalloid to those atoms.", "The remaining notes are on the crystal's structure and ground state.", "Er is calculated as trivalent, with its 4f electrons held in the core, so their moment and levels are left out. Its PAW file is pslibrary's, regenerated with an added f projector that was set by agreement with VASP.", "r²SCAN puts Cu's and Ag's filled d levels too high, so such a compound's gap is typically 0.6 to 1.1 eV too narrow, and can close."], "values": {"mean_charges_e": {"Rb": 0.82, "Er": 1.92, "Cu": 0.46, "S": -1.21}, "charges_of_unlike_sites_e": {"S1": -1.17, "S2": -1.24, "S3": -1.19}, "mean_basin_volumes_Å3": {"Rb": 25.0, "Er": 14.2, "Cu": 13.8, "S": 25.3}}, "structure": {"cell": {"a": 3.912, "b": 13.828, "c": 16.381}, "sites": [["Rb", "4c", 0, 0.0653, 0.25], ["Er", "8f", 0, 0.1929, 0.5933], ["Cu", "4c", 0, 0.3465, 0.25], ["Cu", "8f", 0, 0.4176, 0.5371], ["S", "4c", 0, 0.762, 0.25], ["S", "8f", 0, 0.1676, 0.0687], ["S", "8f", 0, 0.4376, 0.1138]], "relaxed_in": "r²SCAN", "starting_structure": "a measured one from the Crystallography Open Database"}, "ground_state": {"method": "r²SCAN", "program": "our DFT code", "energy_above_hull_meV_per_atom": 0, "magnetic_order_without_4f_moments": "none"}, "run_times": {"this_property": ["Our DFT code, r²SCAN single point with Bader charges (22 atoms, 96 k-points): 21 s on 16 vCPUs (AMD EPYC)."]}}